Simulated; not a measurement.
{"what": "The passage of one Ne atom from the gas through monolayer 1H-MoS₂ with O in place of one S of the upper face.", "series": ["Gases through monolayer 1H-MoS₂ with O in place of one S of the upper face (the gas changes)", "Ne through openings in monolayer 1H-MoS₂ (the opening changes)", "Ne through sheets with O in place of one chalcogen of the upper face (the sheet changes)"], "method": "Plane-wave PAW DFT in VASP 6.6.1, with Gaussian smearing of 0.01 eV, and a correction of the energy for the cell's dipole. Structures, and every value that names no other method, are from r²SCAN+rVV10 on Γ alone, at its own lattice constant. Structures, paths and vibrations are on quicker settings (450 eV, coarser grids and softer datasets), and the values under energies are single points at 500 eV. At each minimum and top the next lower total moment was tried too. So was the next higher, if the free guest and the empty sheet have that much, if moments were opposed, or if the gap for turning a spin was under 1.2 eV. Where a low-lying state had two or more unpaired electrons on separate atoms, one start with those opposed was tried as well. The values of HSE06+D3(BJ), rev-vdW-DF2, RPBE+D3(0) are single points at those structures, from r²SCAN+rVV10's lowest spin state and any of another total within 0.4 eV, and not their own minima or saddles. D3 is added by the library dftd3, with no three-body term. Each value under energies includes the change that r²SCAN+rVV10 gave on a shifted 2×2 k-mesh. The periodic cell is neutral, with one guest, and the sheet free-standing, with no substrate or field. Spin is collinear, with no spin–orbit coupling. Energies are static, with no zero-point or thermal terms, except where they say so.", "search": "The learned potential PET-MAD-S 1.6 proposed the structures. It relaxed the gas from 36 random places and turns within the sheet, each at a fixed height and within 2.0 Å of the defect's middle, and from ten above it. From 5 of the lowest of those in which the gas and the sheet stayed whole, it pulled the gas out to both sides, which gave 1 whole way through. r²SCAN+rVV10 followed the lowest from end to end, by our own optimiser: each image was relaxed across the path, with a spring to its proposed place, and the saddles of any highest humps were then converged with no spring. A saddle's order was tested only in the gas's own vibrations. Minima were relaxed in r²SCAN+rVV10 with every atom free and the cell fixed. No way was tried on which the gas comes out in pieces or changes atoms with the sheet, and reactions weren't searched for, so a lower route or minimum may exist.", "lab_check": "This kind missed four of its five marks against measurements, in r²SCAN+rVV10, one of them only for want of two rates. The barriers out of bilayer silica's cage for Ar, Kr and Xe are 1% under, 11% over and 22% over those that we infer from release temperatures on Ru (Zhong et al., Adv. Funct. Mater. 29, 1806583), so their rise from Ar to Xe is 57% too steep. Ten wells on graphene are 19% deeper in all than values scaled from graphite's, and neon's twice as deep. Three wells' heights are within 4%. Of twelve measured limits on rates through perfect sheets, ten are met, and for two we have no rate. We found no measured barrier for a known vacancy, boundary or hole, so those are unchecked.", "known_errors": "The search can miss a lower path or minimum. Eight random cases were searched again, harder and from another seed: seven gave the same within 2 meV, and one a top 16% higher. In cells 1.8 times as large, three cases on graphene and h-BN had tops and wells within 7%. The other functionals are at the main one's lattice constant, so part of their spread is strain. In graphene and h-BN, RPBE gains about 0.8 eV for each Å by which the sheet's bonds lengthen in all, which can be most of a low barrier, and rev-vdW-DF2 a third of that. On the chalcogenides that turns the relaxations' noise into up to 0.01 eV, or all of helium's well. ", "definitions": "Energies count from the free, relaxed gas and the empty sheet, unless they say otherwise. The path runs from above the sheet to below it. A height is that of the gas's centre of mass over the sheet's middle plane, as that lies about the opening. A well is a minimum in which the gas is whole, and none of its atoms lies within 1.2 times their covalent radii's sum of one of the sheet's. A minimum that fails that test counts as bonded, but for a noble gas's. The energy that is simply called the well's is that of the lowest before the path's first hump, or where the faces are alike, of any deeper one after its last, whose mirror image would come first. One within the opening is any between the first and last humps, and can lie outside the sheet. The contacts are the shortest, and the tightest for the atoms' covalent radii, and needn't be whole shells. An element's widening is the mean move, away from the gas and within the sheet's plane, of its atom that is nearest to the gas and any up to 0.3 Å further.", "empty_sheet": {"cell": "Mo27S53O1", "lattice_constant_A": 3.176, "faces_are_alike": false, "widest_straight_channel_radius_to_the_nuclei_A": 1.78, "cell_moment_muB": 0, "gap_between_the_cells_levels_at_Γ_eV": {"r²SCAN+rVV10": 1.69, "HSE06+D3(BJ)": 2.12}, "about": "It was relaxed from the lowest form that an earlier search, in our DFT code, had found from starts near the plain cut. One whose atoms have hopped to other sites could be lower.", "largest_move_as_the_opening_relaxed_A": 0.17}, "free_gas": {"moment_muB": 0}, "outcome": "In r²SCAN+rVV10 the cell's moment at the top isn't that of the empty sheet and the free gas, so the top and any rate assume that the spin changes freely on the way.", "energies": {"top_over_the_free_gas_eV": {"r²SCAN+rVV10": 8.43, "HSE06+D3(BJ)": 8.3, "rev-vdW-DF2": 8.43, "RPBE+D3(0)": 8.72}, "well_over_the_free_gas_eV": {"r²SCAN+rVV10": -0.076, "HSE06+D3(BJ)": -0.053, "rev-vdW-DF2": -0.055, "RPBE+D3(0)": -0.049}, "top_over_the_well_eV": {"r²SCAN+rVV10": 8.51, "HSE06+D3(BJ)": 8.35, "rev-vdW-DF2": 8.48, "RPBE+D3(0)": 8.77}}, "agreement": {"top_over_the_free_gas": "The 4 functionals span 0.42 eV (5% of r²SCAN+rVV10's value), and agree on the sign.", "well_over_the_free_gas": "The 4 functionals span 0.027 eV (36% of r²SCAN+rVV10's value), and agree on the sign."}, "the_gas's_vibrations_per_cm": {"about": "Harmonic, with the sheet held still, and negative where imaginary. Those under about 100 are within the noise.", "at_the_top": [215, 408], "along_the_path": -107}, "what_zero_point_energy_would_add_to_the_top_eV": 0.039, "rates": {"about": "Passages a second through one opening, from the gas at 1 bar, by harmonic transition-state theory with no tunnelling: the prefactor times exp(−top/kT). The prefactor has the ideal gas's free energy, and its vibrations and zero-point energy, free and at the top, with the sheet held still and soft or imaginary modes taken as at least 50 cm⁻¹. It counts one saddle, however many alike there are, and assumes that the opening is empty, so it's rough, by a factor of ten or more. A method whose rate would exceed that at which the gas arrives at the channel is left out.", "at_25_C": {"the_gas's_entropy_J_per_mol_K": 146, "log10_of_arrivals_per_s": 8.5, "log10_of_the_prefactor_per_s": 5.8, "log10_of_the_rate_per_s": {"r²SCAN+rVV10": -136.7, "HSE06+D3(BJ)": -134.5, "rev-vdW-DF2": -136.7, "RPBE+D3(0)": -141.6}, "spread_in_decades": 7.1}, "at_400_C": {"the_gas's_entropy_J_per_mol_K": 163, "log10_of_arrivals_per_s": 8.4, "log10_of_the_prefactor_per_s": 6.1, "log10_of_the_rate_per_s": {"r²SCAN+rVV10": -57.0, "HSE06+D3(BJ)": -56.1, "rev-vdW-DF2": -57.0, "RPBE+D3(0)": -59.2}, "spread_in_decades": 3.1}}, "well_before_the_top": {"height_A": 3.93, "from_the_axis_A": 0.62, "closest_contacts_A": ["Ne to O 2.91", "Ne to S 3.46", "Ne to S 3.48", "Ne to Mo 4.09"], "bader_charge_e": -0.01, "largest_move_of_a_sheet_atom_A": 0.01, "cell_moment_muB": 0, "gap_between_the_cells_levels_at_Γ_eV": {"r²SCAN+rVV10": 1.68, "HSE06+D3(BJ)": 2.12}}, "top_of_the_path": {"height_A": -1.43, "from_the_axis_A": 1.35, "closest_contacts_A": ["Ne to Mo 2.32"], "bader_charge_e": -0.07, "widening_A": {"Mo": 1.44}, "largest_move_of_a_sheet_atom_A": 1.44, "sheet_bonds_opened": ["Mo–O from 2.07 to 3.45 Å", "Mo–S from 2.41 to 4.62 Å"], "sheet_bonds_made": ["Mo–S from 4.07 to 2.65 Å", "Mo–S from 4.03 to 2.53 Å"], "cell_moment_muB": {"r²SCAN+rVV10": 2.0, "HSE06+D3(BJ)": 2.0, "rev-vdW-DF2": 2.0, "RPBE+D3(0)": 2.0}, "gap_between_the_cells_levels_at_Γ_eV": {"r²SCAN+rVV10": 0.49, "HSE06+D3(BJ)": 0.96}, "energy_of_deforming_the_sheet_alone_eV": 6.98}, "path": {"about": "In r²SCAN+rVV10 on the quicker settings and the coarser mesh, with the smearing's entropy. Here energies count from the first image, in which the gas is already near the sheet, at about -0.04 eV from the free gas. The images include the saddles that were climbed. The others are only roughly relaxed, on springs, and can lie a few per cent over those. Of two humps that mirror each other only one was climbed.", "images_eV": [0.0, -0.02, 0.03, 0.47, 1.91, 3.78, 6.05, 6.98, 7.78, 8.16, 8.33, 8.45, 8.56, 8.4, 8.53, 7.96, 7.12, 5.27, 2.92, 1.06, 0.22, 0.02, 0.0], "images_cell_moment_muB": [0.0, 0.0, 0.0, 0.0, 0.0, 0.0, 0.0, 0.0, 0.0, 0.0, 0.0, 0.0, 0.0, 2.0, 0.0, 0.0, 0.0, 0.0, 0.0, 0.0, 0.0, 0.0, 0.0], "saddles": [{"eV": 8.4}]}, "structures": {"about": "Cartesian positions in Å, from r²SCAN+rVV10, of the guest and then of 24 of the sheet's atoms about its way.", "cell": [[14.29, 8.25, 0.0], [-14.29, 8.25, 0.0], [0.0, 0.0, 17.0]], "empty": ["Mo 3.16 -1.82 -0.02", "Mo 1.52 0.88 -0.07", "S 3.10 0.01 1.53", "S 3.17 0.01 -1.58", "Mo -1.52 0.88 -0.07", "O 0.00 0.00 1.02", "S 0.00 0.00 -1.73", "S -1.56 2.68 1.53", "S -1.60 2.74 -1.58", "Mo 0.00 3.65 -0.02", "S 1.56 2.68 1.53", "S 1.60 2.74 -1.58", "Mo -1.58 -4.57 0.00", "S 0.00 -5.49 1.57", "S 0.00 -5.51 -1.55", "Mo -3.16 -1.82 -0.02", "S -1.55 -2.69 1.53", "S -1.58 -2.75 -1.58", "Mo 1.58 -4.57 0.00", "Mo 0.00 -1.76 -0.07", "S 1.55 -2.69 1.53", "S 1.58 -2.75 -1.58", "S -3.10 0.01 1.53", "S -3.17 0.01 -1.58"], "well_before_the_top": ["Ne 0.02 -0.62 3.85", "Mo 3.16 -1.82 -0.02", "Mo 1.52 0.88 -0.08", "S 3.10 0.01 1.53", "S 3.17 0.01 -1.58", "Mo -1.52 0.88 -0.07", "O 0.00 0.00 1.01", "S 0.00 0.00 -1.73", "S -1.56 2.68 1.53", "S -1.60 2.74 -1.58", "Mo 0.00 3.65 -0.02", "S 1.56 2.68 1.53", "S 1.60 2.74 -1.58", "Mo -1.58 -4.57 0.00", "S 0.00 -5.49 1.57", "S 0.00 -5.51 -1.55", "Mo -3.16 -1.82 -0.02", "S -1.55 -2.69 1.53", "S -1.58 -2.75 -1.58", "Mo 1.58 -4.57 0.00", "Mo 0.00 -1.76 -0.07", "S 1.55 -2.69 1.53", "S 1.58 -2.75 -1.58", "S -3.10 0.01 1.53", "S -3.17 0.01 -1.58"], "top_of_the_path": ["Ne 0.00 -1.35 -1.56", "Mo 3.28 -1.87 -0.09", "Mo 1.49 1.09 -0.28", "S 2.97 0.01 1.39", "S 3.14 0.01 -1.67", "Mo -1.49 1.09 -0.28", "O 0.00 0.17 0.58", "S 0.00 0.94 -2.22", "S -1.54 2.73 1.47", "S -1.64 3.02 -1.64", "Mo 0.00 3.80 -0.04", "S 1.54 2.73 1.47", "S 1.64 3.02 -1.64", "Mo -1.95 -4.74 0.03", "S 0.00 -5.27 1.51", "S 0.00 -5.35 -1.47", "Mo -3.28 -1.87 -0.09", "S -1.70 -2.77 1.47", "S -1.91 -3.04 -1.68", "Mo 1.95 -4.74 0.03", "Mo 0.00 -3.20 -0.15", "S 1.70 -2.77 1.47", "S 1.91 -3.04 -1.68", "S -2.97 0.01 1.39", "S -3.14 0.01 -1.67"]}, "run_times": ["r²SCAN+rVV10 relaxations of the perfect sheet's unit in VASP, at eight lattice constants (3 atoms): 1,317 s on 8 vCPUs (AMD EPYC).", "r²SCAN+rVV10 relaxation in VASP, with any trials of other spin states, 6 runs (81 to 82 atoms): 361 to 5,303 s each on 32 vCPUs (AMD EPYC, Intel Xeon).", "a search for resting places and paths, by the learned potential PET-MAD-S 1.6 (82 atoms): 1,198 s on 8 vCPUs (AMD EPYC).", "r²SCAN+rVV10 relaxation of one image across its path, in VASP, 24 runs (82 atoms): 460 to 4,747 s each on 16 vCPUs (AMD EPYC, Intel Xeon).", "r²SCAN+rVV10 search for a saddle in VASP, with the guest's vibrations and any trials of other spin states there (82 atoms): 4,368 s on 32 vCPUs (AMD EPYC).", "single points in VASP, with any trials of other spin states, by r²SCAN+rVV10, rev-vdW-DF2, RPBE+D3(0), 3 runs (81 to 82 atoms): 2,728 to 18,406 s each on 16 vCPUs (AMD EPYC, Intel Xeon).", "single points in VASP, with any trials of other spin states, by r²SCAN+rVV10, HSE06+D3(BJ), 3 runs (81 to 82 atoms): 2,200 to 10,087 s each on 32 vCPUs (AMD EPYC, Intel Xeon).", "single points in VASP, with any trials of other spin states, by r²SCAN+rVV10 (81 atoms): 5,701 s on 16 vCPUs (AMD EPYC).", "single points in VASP, with any trials of other spin states, by r²SCAN+rVV10, rev-vdW-DF2, RPBE+D3(0) (1 atoms): 279 s on 8 vCPUs (Intel Xeon).", "single points in VASP, with any trials of other spin states, by r²SCAN+rVV10, HSE06+D3(BJ) (1 atoms): 217 s on 8 vCPUs (AMD EPYC).", "single points in VASP, with any trials of other spin states, by r²SCAN+rVV10 (1 atoms): 58 s on 8 vCPUs (AMD EPYC)."]}